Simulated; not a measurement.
{"formula": "MgCd3O4", "space_group": "P-43m", "property": "point defect", "of": {"defect": "Tm on Cd's site"}, "method": {"name": "r²SCAN supercell at one k-point, searched from several starting structures in PBEsol, corrected for its size, and set against HSE06's band edges, with the 4f electrons of Tm held in the core, as many as Tm³⁺ has", "program": "VASP 6.6.1, with our DFT code for the band edges and the permittivity, and pydefect 0.10.1 for the correction", "known_error": "This sort of defect wasn't checked systematically, but donors' levels deeper than 0.1 eV were 0.4 eV from measured ones on average, and anion vacancies' 0.6 eV; any level at which the 4f shell of Tm gains or loses an electron is missing, and so is any charge that needs one; formation energies were 0.5 eV off for Schottky and Frenkel pairs, nearly all in halides, and a like calculation of neutral oxygen vacancies was 0.8 eV off."}, "notes": ["Charges from +1 to −1 were calculated, in a supercell of 64 atoms whose images lie 9.9 Å apart. There, at one mean-value k-point, away from Γ, VASP relaxed ten defect structures with PBEsol, and then, with r²SCAN, the best at each charge that the defect held. A relaxation stops, often at its first step in the second functional, once it is predicted to gain under 4 meV more in the first or 8 meV in the second, and that gain is counted. One that runs out of steps may have up to 50 meV left. The size correction (after Kumagai and Oba) uses a static permittivity of 9.4.", "Only the nearest neighbours are listed, so longer bonds may be left out.", "The remaining notes are on the crystal's structure and ground state.", "The gap of an oxide of Zn, Cd, In or tetravalent Sn in r²SCAN is often half the real one."], "caution": "Some of these results are doubtful; see the notes after them.", "values": {"host_band_gap_eV": 1.83, "stable_charges": [1, 0], "transition_levels": [{"charges": "+1/0", "above_valence_band_eV": 1.8, "below_conduction_band_eV": 0.03, "kind": "shallow donor"}], "formation_energy_with_fermi_level_at_valence_band_top_eV": {"+1": -1.89, "0": -0.09}, "formation_energy_with_fermi_level_in_mid_gap_eV": -0.98, "growth_for_these_energies": {"favours_the_defect": "most", "chemical_potentials_from_elements_at_0_K_eV": {"Tm": -6.27, "Cd": 0.0}, "in_equilibrium_with": ["the phases into which the crystal would decompose, in its place", "elemental Cd", "solid CdO from the Materials Project", "solid Tm₂O₃ from the Materials Project"]}}, "structure": {"cell": {"a": 4.938}, "sites": [["Mg", "1a", 0, 0, 0], ["Cd", "3c", 0, 0.5, 0.5], ["O", "4e", 0.2315, 0.2315, 0.2315]], "relaxed_in": "r²SCAN", "starting_structure": "a calculated one from the Alexandria database"}, "ground_state": {"method": "r²SCAN", "program": "our DFT code", "energy_above_hull_meV_per_atom": 110, "magnetic_order": "none"}, "notes_on_the_results": {"notes": ["Aligned by the mean electrostatic potential, HSE06's valence-band top lies 0.70 eV below r²SCAN's, and its conduction-band bottom 0.27 eV above r²SCAN's, whose gap is 0.85 eV with the supercell's settings. Unless it is said below, a deep level stays put while those edges move, so its depth changes by that edge's shift.", "The level (+1/0) is shallow: no deeper state of its electron was found by a search that began in PBEsol, and a hydrogen-like model with a calculated band mass of 0.19 free-electron masses binds it by roughly 0.029 eV.", "At a charge of +1, it has 4 O at 2.11 Å, where Cd had 4 O at 2.20 Å.", "These energies put the crystal 110 meV per atom above its competing phases of other formulas, so it is taken as level with them, which narrows the chemical potentials' range or fixes them.", "The 4f electrons of Tm are held in the core, so any band edge, level or trapping that they would bring is left out. At a charge of −1 the extra electrons spread widely from each of the search's usual starting structures that settled in PBEsol, whose conduction band lies too low. So four distorted starting structures were relaxed again at a k-point where that band lies 1.30 eV higher. None gave a settled structure with those electrons localised in the gap. A DX centre isn't ruled out.", "O₂ is taken as no richer than at 1000 K and 1 bar, and all else is at 0 K. No growth is in equilibrium with so unstable a crystal. Its own atoms' chemical potentials are on average 0.11 eV higher than those that are used, and one element's may be many times that, which would shift the formation energies, but not the levels. When neutral it costs about nothing, so it mixes freely with the host.", "The remaining notes are on the crystal's structure and ground state.", "Another structure of this formula, one built by analogy with a form of CaCd₃O₄, in space group Cmmm, lies 49 meV per atom below the crystal."]}, "run_times": {"this_property": ["Our DFT code, r²SCAN single point (8 atoms, 5×5×5 k-mesh): 4 s on 4 vCPUs (AMD EPYC 9R45).", "Our DFT code, HSE06 single point (8 atoms, 128 k-points): 15 s on 16 vCPUs (AMD EPYC).", "Our DFT code, HSE06 single point with band energies (8 atoms, 128 k-points, bands at 1 k-point): 24 s on 16 vCPUs (AMD EPYC).", "Our DFT code, r²SCAN single point with band energies (8 atoms, 256 k-points, bands at 4 k-points): 8 s on 4 vCPUs (AMD EPYC).", "Our DFT code, r²SCAN DFPT Γ-point phonons, permittivity and Born charges with their ground state (8 atoms, 256 k-points, further k-points of its own for the field's response): 47 s on 16 vCPUs (AMD EPYC).", "pydefect, finite-size charge corrections, 9 runs: 2 to 3 s each on 4 vCPUs, summing to 19 s.", "Its runs, timed or not, include those on the perfect crystal, and any on an element, but not those behind its hull of competing phases."]}}